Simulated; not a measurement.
{"formula": "Rb2IrH7", "space_group": "C2/c", "property": "electric field gradients and quadrupole couplings", "method": {"name": "r²SCAN", "program": "dft", "known_error": "These runs use's own PAW data, which differ from the ground state's."}, "notes": ["The gradients are for atoms at rest. Vzz is the tensor's principal value of largest size. A coupling is the size of eQVzz/h, for the isotope's tabulated quadrupole moment Q (Stone, IAEA, INDC(NDS)-0833, 2021). A site's number counts its element's sites in the structure's order.", "Spin–orbit coupling is left out, which can move the gradients at and beside Ir. In our tests it moved some heavy elements' by next to nothing, and Bi's in Bi₂Se₃ by over half.", "Our tests had no ²H.", "The remaining notes are on the crystal's structure and ground state.", "The gap in r²SCAN is typically 20 to 30% too narrow, by our tests.", "With spin–orbit coupling a gap in r²SCAN is usually too narrow, so it needn't be nearer the real one than the gap without."], "values": {"sites": {"Rb": {"Vzz_1e21_V_per_m2": 3.14, "asymmetry": 0.28, "isotope": "87Rb", "quadrupole_coupling_size_MHz": 10.1, "highest_NQR_line_MHz": 5.14}, "Ir": {"Vzz_1e21_V_per_m2": -16.8, "asymmetry": 0.3, "Vzz_axis": "towards a neighbouring H", "isotope": "191Ir", "quadrupole_coupling_size_MHz": 331, "highest_NQR_line_MHz": 168}, "H1": {"Vzz_1e21_V_per_m2": 1.45, "asymmetry": 0.07, "isotope": "2H", "quadrupole_coupling_size_MHz": 0.1, "highest_NQR_line_MHz": 0.077}, "H2": {"Vzz_1e21_V_per_m2": 1.38, "asymmetry": 0.04, "isotope": "2H", "quadrupole_coupling_size_MHz": 0.096, "highest_NQR_line_MHz": 0.073}, "H3": {"Vzz_1e21_V_per_m2": 1.45, "asymmetry": 0.06, "isotope": "2H", "quadrupole_coupling_size_MHz": 0.1, "highest_NQR_line_MHz": 0.076}, "H4": {"Vzz_1e21_V_per_m2": 1.23, "asymmetry": 0.05, "isotope": "2H", "quadrupole_coupling_size_MHz": 0.085, "highest_NQR_line_MHz": 0.065}}}, "structure": {"cell": {"a": 13.287, "b": 5.369, "c": 10.634, "beta": 127.02}, "sites": [["Rb", "8f", 0.1575, 0.0005, 0.0531], ["Ir", "4e", 0, 0.4964, 0.25], ["H", "4e", 0, 0.7969, 0.25], ["H", "8f", 0.0604, 0.2534, 0.2239], ["H", "8f", 0.0788, 0.4002, 0.6887], ["H", "8f", 0.1259, 0.4971, 0.4386]], "relaxed_in": "r²SCAN", "starting_structure": "a guess, made by putting other elements into another crystal's structure, and relaxing or resizing it with learned potentials"}, "ground_state": {"method": "r²SCAN", "program": "dft", "energy_above_hull_meV_per_atom": 8, "magnetic_order": "none"}, "notes_on_the_results": {"notes": ["By Löwdin's projections in the DFT code, Ir's d orbitals hold 7.93 electrons, and dxy + dx²−y² − (dxz + dyz)/2 − dz² is −0.45, with z along the axis of Vzz. These counts move charge from anions to cations, so they compare only between sites with like neighbours, and to about 0.03 electron. A positive imbalance makes Vzz more positive, but uneven p orbitals, which aren't counted, often outweigh it.", "The gradient at Ir is less sure than the known error says.", "The remaining notes are on the crystal's structure and ground state.", "The crystal lies 8 meV per atom above another structure of this formula, one from our own calculations in space group P2_1."]}, "run_times": {"this_property": ["r²SCAN single point with electric field gradients (20 atoms, 160 k-points): 49 s on 4 vCPUs (Intel Xeon).", "r²SCAN single point (20 atoms, 160 k-points): 10 s on 16 vCPUs (Intel Xeon).", "Together these used 5.9 vCPU-minutes."]}}